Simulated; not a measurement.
{"formula": "Sn2TeSe6", "space_group": "C2/m", "property": "point defect", "of": {"defect": "Fe on Sn's site"}, "method": {"name": "HSE06 supercell at one k-point, with the atoms held where r²SCAN+rVV10 left them after a search in PBEsol, and corrected for its size", "program": "VASP 6.6.1, with our DFT code for the band gap and the permittivities, and pydefect 0.10.1 for the correction", "known_error": "Twelve levels of V to Ni in five semiconductors, none an oxide or halide, lay 0.2 eV too near the valence band on average and up to 0.75."}, "notes": ["Charges from +2 to −4 were calculated, in a supercell of 54 atoms whose images lie 11.6 Å apart. There, at one mean-value k-point, away from Γ, VASP relaxed 34 defect structures with PBEsol, and then, with r²SCAN+rVV10, the best at each charge that the defect held. A relaxation stops, often at its first step in the second functional, once it is predicted to gain under 4 meV more in the first or 8 meV in the second, and that gain is counted. One that runs out of steps may have up to 50 meV left. The size correction (after Kumagai and Oba) uses a static permittivity of 9 to 66 by axis.", "VASP then ran HSE06 on six of the defect's structures and on the perfect cell, with the atoms held. Those are the states that were stable in r²SCAN or might become so, with any other spin that lay lowest in PBEsol but that neither of the two could hold, and the hybrid hasn't tested any other charge. The valence-band top is the perfect cell's highest level, moved by r²SCAN's step from its k-point to the true top, and the gap of 0.6 eV is HSE06's by our DFT code. These values leave out spin–orbit coupling, which hardly changes the ground state's gap.", "Where Fe has a partly filled d or f shell, its levels are less sure, since its structures and spins come from semilocal functionals, and a hybrid too can misplace such a shell.", "Only the nearest neighbours are listed, so longer bonds may be left out."], "caution": "The crystal's structure or ground state is in some doubt; see the notes after the results.", "structure": {"cell": {"a": 16.674, "b": 3.864, "c": 7.734, "beta": 103.06}, "sites": [["Sn", "4i", 0.3327, 0, 0.6649], ["Te", "2a", 0, 0, 0], ["Se", "4i", 0.1725, 0, 0.0898], ["Se", "4i", 0.166, 0, 0.5824], ["Se", "4i", 0.5002, 0, 0.7376]], "relaxed_in": "r²SCAN+rVV10", "starting_structure": "a calculated one from the Alexandria database"}, "values": {"host_band_gap_eV": 0.59}, "ground_state": {"method": "r²SCAN+rVV10", "program": "our DFT code", "energy_above_hull_meV_per_atom": 8, "magnetic_order": "none"}, "notes_on_the_results": {"notes": ["As the Fermi level rises through the gap, the defect's charge goes from 0 to −1. (0/−1) lies 0.47 eV above the valence-band top and 0.12 eV below the conduction-band bottom. No positive state was found to be stable in the gap (though the crossing (+1/0) lies only 0.33 eV inside the valence band).", "Counting from the valence-band top, the study from r²SCAN+rVV10's energies, in the same gap, has (0/−1) at 0.30 eV.", "At a charge of −1, with one unpaired electron and 77% of the atoms' spin on one Fe, it has 6 Se at 2.48 Å, where Sn had 6 Se at 2.72 Å. At a charge of 0, with two unpaired electrons and 78% of the atoms' spin on one Fe, it has 6 Se at 2.43 to 2.52 Å, where Sn had 6 Se at 2.72 Å.", "In HSE06 some of the charge is in a band at a charge of +2, so that state is left out.", "The remaining notes are on the crystal's structure and ground state.", "In r²SCAN+rVV10, a gap as narrow as this crystal's is often half the real one, or less."]}, "run_times": {"this_property": ["Our DFT code, r²SCAN single point, 2 runs (9 atoms): 8 s (36 k-points) and 15 s (160 k-points) on 4 vCPUs (AMD EPYC).", "Our DFT code, r²SCAN single point with band energies (9 atoms, 96 k-points, bands at 170 k-points): 19 s on 16 vCPUs (AMD EPYC).", "Our DFT code, r²SCAN single point with band energies (9 atoms, 96 k-points, bands at 53 k-points): 19 s on 4 vCPUs (AMD EPYC).", "Our DFT code, HSE06 single point with band energies (9 atoms, 80 k-points, bands at 6 k-points): 4.0 min on 16 vCPUs (Intel Xeon).", "Our DFT code, r²SCAN single point with band energies (9 atoms, 96 k-points, bands at 4 k-points): 20 s on 4 vCPUs (Intel Xeon).", "Our DFT code, r²SCAN DFPT Γ-point phonons, permittivity and Born charges with their ground state (9 atoms, 96 k-points, 288-point k-mesh for the density and further k-points of its own for the field's response): 4.3 min on 16 vCPUs (Intel Xeon).", "pydefect, finite-size charge corrections, 47 runs: 2 to 4 s each on 4 vCPUs, summing to 2.0 min.", "Its runs, timed or not, include those on the perfect crystal, and the semilocal search for the defect's structures."]}}